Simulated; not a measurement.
{"formula": "BaLaAuSe2S", "space_group": "Cmcm", "property": "orbital make-up of the electronic states", "method": {"name": "r²SCAN+rVV10, with Löwdin's projections of the states", "program": "our DFT code", "known_error": "In our tests on 61 crystals, our DFT code and VASP agreed within 0.05 eV on a centre and 1 point on a share nine times in ten, but another choice of orbitals often changes a share by 10 to 60% of itself, and typically moves a centre by 0.1 eV, or by 0.3 for an early metal's d and 0.7 for a metal's p."}, "notes": ["Our DFT code projects the states on free atoms' orbitals, made orthogonal by Löwdin's method, and our own script averages over energy, so counts and shares are approximate.", "A shell's centre is the mean energy of the middle 80% of its filled states, over all its element's atoms, and its marks are the means around their 10% and 90% points. Its count includes its share of the bonds, so a formally empty shell has one too.", "Energies are from the valence-band top, and states are counted down to −12 eV, or −17 for Ba 5p, La 5d, Se 4p and S 3p. A shell may have gaps between its marks, so its centre is a mean and needn't be a level. Weight in a distant band can pull a mark far out, and the centre too.", "The shares of the highest filled and the lowest empty state are means over any states that are degenerate with them. Those within 0.3 eV can differ, since a flatter band nearby can outweigh that state.", "The rest of the states lies in shells that aren't named, such as most elements' outer s, or in no orbital, as between the atoms. Most metals' empty p shells aren't projected on, so their neighbours' counts and shares take in part of that weight.", "The empty d shell of Ba is projected on for the shares, and not for the counts.", "The d shells of Ba and La are wide enough to take in part of the neighbours' states, so their weight in the filled states can be too high.", "The f shell of La is empty in the free atom, so its count is mixed in from other states, and its weight in the filled states depends much on the projection.", "r²SCAN puts the empty f levels of La too low, so their share of the lowest empty states can be too high.", "These states are calculated without spin–orbit coupling, which would split Au 5d, Ba 5p and Se 4p.", "The remaining notes are on the crystal's structure and ground state.", "The gap in r²SCAN+rVV10 is typically 20 to 30% too narrow, by our tests."], "structure": {"cell": {"a": 4.298, "b": 13.997, "c": 10.786}, "sites": [["Ba", "4c", 0, 0.2602, 0.25], ["La", "4a", 0, 0, 0], ["Au", "4c", 0, 0.53, 0.25], ["Se", "8f", 0, 0.3543, 0.5596], ["S", "4c", 0, 0.9251, 0.25]], "relaxed_in": "r²SCAN+rVV10", "starting_structure": "a calculated one from the Open Quantum Materials Database"}, "values": {"filled_shells": {"Ba 5p": {"electrons_per_atom": 6.0, "centre_eV": -12.75, "lower_mark_eV": -13.4, "upper_mark_eV": -11.8}, "La 5d": {"electrons_per_atom": 1.9, "centre_eV": null, "lower_mark_eV": null, "upper_mark_eV": -1.0}, "La 4f": {"electrons_per_atom": 0.2, "centre_eV": -1.37, "lower_mark_eV": -4.0, "upper_mark_eV": -0.4}, "Au 5d": {"electrons_per_atom": 9.7, "centre_eV": -3.62, "lower_mark_eV": -4.7, "upper_mark_eV": -1.1}, "Se 4p": {"electrons_per_atom": 4.9, "centre_eV": -2.04, "lower_mark_eV": -4.3, "upper_mark_eV": -0.6}, "S 3p": {"electrons_per_atom": 4.9, "centre_eV": -2.91, "lower_mark_eV": -5.0, "upper_mark_eV": -0.8}}, "shares_within_0.3_eV_of_the_valence_band_top_percent": {"Se 4p": 46, "S 3p": 22, "Au 5d": 20, "La 4f": 5, "La 5d": 2, "Ba 5d": 2, "the rest": 3}, "shares_within_0.3_eV_of_the_conduction_band_bottom_percent": {"La 5d": 37, "Ba 5d": 23, "Se 4p": 6, "La 4f": 5, "S 3p": 5, "Au 5d": 3, "the rest": 20}, "shares_of_the_highest_filled_state_percent": {"Se 4p": 45, "S 3p": 27, "Au 5d": 20, "La 4f": 5, "the rest": 2}, "shares_of_the_lowest_empty_state_percent": {"La 5d": 51, "Ba 5d": 29, "Au 5d": 7, "S 3p": 5, "Se 4p": 4, "the rest": 5}}, "ground_state": {"method": "r²SCAN+rVV10", "program": "our DFT code", "energy_above_hull_meV_per_atom": 16, "magnetic_order": "none"}, "notes_on_the_results": {"notes": ["Part of La 5d lies far down, among the s bands, which pull its lower mark down to −11.3 eV, and can pull its centre too, which comes out at −3.34 eV, so neither is given as a value.", "The highest energy at which Ba 5p holds most of the states is −12.58 eV, with no empty range between that and the next filled states."]}, "run_times": {"this_property": ["Our DFT code, r²SCAN+rVV10 single point with density of states, 2 runs (12 atoms, 108 k-points, 1,176-point k-mesh for the density of states): 43 to 48 s each on 16 vCPUs (AMD EPYC).", "Of these, the runs added for the analysis of the shells (methods run: r²SCAN+rVV10) used 11 vCPU-minutes.", "Of these, the runs added for the analysis of the band edges (methods run: r²SCAN+rVV10) used 13 vCPU-minutes.", "A calculation may also rest on runs that weren't added for it."]}}